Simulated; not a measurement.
{"formula": "BaSr3Sn4O12", "space_group": "Pm", "property": "relaxed structure and formation energy", "method": {"name": "r²SCAN", "program": "dft", "known_error": "On oxides and halides in our tests, it missed measured formation enthalpies by 0.07 eV per atom and volumes by 1% on average. Its competing phases and elements may have used any of our builds. Put on one zero, their energies agreed within 0.13 meV per atom in nine of ten, but about one magnetic run in fifty ended in another state."}, "notes": ["The values with spin–orbit coupling rest on a further run, with no atom moved. All the others leave it out.", "The hull is built from a list of measured and predicted phases of these elements, in the same method. Most of those were relaxed by a learned potential and then loosely by DFT, which in a few left the potential's cell as it was.", "A label such as Sr1 counts that element's sites, in the structure's order.", "The formation energy is relative to bcc Ba, fcc Sr (ferromagnetic in r²SCAN, unlike the real metal; the moments lower that metal by about 8 meV per Sr atom), grey Sn and O₂ molecules.", "Our list of phases has no other structure of this formula, so none was compared.", "The relaxed crystal is itself among the listed phases, one from the Materials Project.", "The gap of an oxide of Zn, Cd, In or tetravalent Sn in r²SCAN is often half the real one."], "caution": "Some of these results are doubtful; see the notes after them.", "values": {"formation_energy_eV_per_atom": -2.467, "energy_above_hull_meV_per_atom": 10, "cohesive_energy_eV_per_atom": 5.19, "band_gap_eV": 2.37, "density_g_per_cm3": 6.57, "volume_Å3_per_atom": 13.49, "magnetic_order": "none", "formation_energy_with_spin_orbit_eV_per_atom": -2.462, "band_gap_with_spin_orbit_eV": 2.38, "dimensions_of_bonding": 3, "is_polar": true, "nearest_neighbours_Å": {"Sn–O": 2.05, "Sr–O": 2.54, "Ba–O": 2.67}, "neighbours": {"Ba": "12 O at 2.67 to 3.25 Å [distorted BaO₁₂ cuboctahedron]", "Sr1": "12 O at 2.56 to 3.27 Å [distorted SrO₁₂ cuboctahedron]", "Sr2": "9 O at 2.55 to 3.01 Å [3 more O at 3.24 to 3.31 Å]", "Sr3": "11 O at 2.54 to 3.13 Å [1 more O at 3.23 Å]", "Sn1 and Sn2": "6 O at 2.05 to 2.08 Å [SnO₆ octahedron, angles 87 to 94°]", "O1": "2 Sn at 2.07 Å (165° apart), 2 Sr at 2.66 and 3.12 Å and 2 Ba at 2.67 and 3.11 Å", "O2": "2 Sn at 2.08 Å (160° apart), 2 Sr at 2.56 and 3.21 Å and 2 Ba at 2.87 and 2.93 Å", "O3": "2 Sn at 2.05 Å (160° apart) and 3 Sr (1 at 2.54, 1 at 2.80 and 1 at 3.01 Å)", "O4": "2 Sn at 2.05 Å (158° apart) and 3 Sr (1 at 2.55, 1 at 2.69 and 1 at 3.11 Å)", "O5": "2 Sn at 2.06 Å (168° apart), 1 Ba at 2.69 Å and 3 Sr (1 at 2.80, 1 at 2.84 and 1 at 3.13 Å)", "O6": "2 Sn at 2.06 Å (159° apart), 2 Sr at 2.57 and 2.89 Å and 1 Ba at 2.84 Å", "O7": "2 Sn at 2.07 Å (162° apart), 3 Sr (1 at 2.60, 1 at 2.73 and 1 at 2.95 Å) and 1 Ba at 3.25 Å", "O8": "2 Sn at 2.06 Å (163° apart), 2 Sr at 2.61 and 2.79 Å and 1 Ba at 2.93 Å"}, "shortest_distances_of_other_pairs_Å": {"Sr–Sn": 3.43, "Ba–Sn": 3.48, "Ba–Sr": 3.99}, "lowest_mixture_of_other_formulas": [{"formula": "SrSnO3", "space_group": "Pnma", "share_of_atoms": 0.75, "formation_energy_eV_per_atom": -2.482, "structure_is_from": "the Materials Project"}, {"formula": "BaSnO3", "space_group": "Pm-3m", "share_of_atoms": 0.25, "formation_energy_eV_per_atom": -2.463, "structure_is_from": "the Materials Project"}], "energy_above_that_mixture_meV_per_atom": 10}, "structure": {"cell": {"a": 5.768, "b": 8.126, "c": 5.757, "beta": 89.8}, "sites": [["Ba", "1a", 0.0054, 0, 0.0071], ["Sr", "1a", 0.4963, 0, 0.5182], ["Sr", "1b", -0.0022, 0.5, 0.9775], ["Sr", "1b", 0.5023, 0.5, 0.4823], ["Sn", "2c", 0.5017, 0.2524, 0.9992], ["Sn", "2c", 1.0019, 0.252, 0.4964], ["O", "1a", 0.544, 0, 0.9779], ["O", "1a", 0.9403, 0, 0.5023], ["O", "1b", 0.0625, 0.5, 0.4958], ["O", "1b", 0.4382, 0.5, 0.0192], ["O", "2c", 0.2341, 0.232, 0.7658], ["O", "2c", 0.2809, 0.2168, 0.2769], ["O", "2c", 0.7312, 0.2866, 0.7273], ["O", "2c", 0.7754, 0.2822, 0.2247]], "relaxed_in": "r²SCAN", "before_relaxation": {"source": "a calculated one from the Materials Project", "space_group": "Pm", "cell": {"a": 5.795, "b": 8.374, "c": 5.81, "beta": 90.14}, "sites": [["Ba", "1a", 0, 0, 0], ["Sr", "1a", 0.4985, 0, 0.5021], ["Sr", "1b", 0.0031, 0.5, 0.9918], ["Sr", "1b", 0.5023, 0.5, 0.4878], ["Sn", "2c", 0.4997, 0.252, 0.9965], ["Sn", "2c", 0.9993, 0.2518, 0.4964], ["O", "1a", 0.5086, 0, 0.9932], ["O", "1a", 0.9876, 0, 0.4959], ["O", "1b", 0.0123, 0.5, 0.4974], ["O", "1b", 0.4852, 0.5, 0.0003], ["O", "2c", 0.2067, 0.2538, 0.7883], ["O", "2c", 0.2965, 0.2429, 0.292], ["O", "2c", 0.7032, 0.2545, 0.6992], ["O", "2c", 0.7916, 0.2658, 0.2038]]}}, "notes_on_the_results": {"notes": ["DFT reaches this structure both by itself and after a learned potential has taken the relaxation's first steps. No distortion of lower symmetry was looked for, except any that an order of spins or orbitals brings, so the crystal may be unstable against one.", "Through its 12 O, Ba shares faces with 6 Sr and 8 Sn, and corners with 4 Ba and 8 Sr. Through its 12 O, Sr1 shares faces with 4 Ba, 2 Sr and 8 Sn, and corners with 10 Sr. Through its 9 O, Sr2 shares faces with 2 Ba, 1 Sr and 2 Sn, edges with 3 Sr and 6 Sn, and corners with 8 Sr. Through its 11 O, Sr3 shares faces with 3 Sr and 6 Sn, edges with 3 Sr and 2 Sn, and corners with 8 Ba and 2 Sr. Through its 6 O, each Sn shares faces with 2 Ba and 4 Sr, edges with 2 Sr, and corners with 6 Sn (Sn–O–Sn 158 to 168°).", "No moments survive from a start with parallel spins.", "Whether the band gap is direct is left open, since the calculated cell is nearly 2 copies of a smaller one, whose bands it folds together."]}, "run_times": {"relaxation_and_ground_state": ["The learned potential PET-MAD, first guess at the structure, which DFT may not use (20 atoms): 14 s on 4 vCPUs (AMD EPYC).", "r²SCAN single point, 3 runs (20 atoms): from 19 s (24 k-points) to 54 s (36 k-points, spin-polarised) on 4 vCPUs (AMD EPYC), summing to 2.0 min.", "r²SCAN single point (20 atoms, 150 k-points): 16 s on 16 vCPUs (AMD EPYC).", "r²SCAN relaxation, 2 runs (20 atoms): 11 s (36 k-points, 4 steps) and 11 s (24 k-points, 5 steps) on 16 vCPUs (AMD EPYC).", "r²SCAN single point with band energies (20 atoms, 36 k-points, bands at 98 k-points): 26 s on 16 vCPUs (AMD EPYC).", "r²SCAN single point with band energies (20 atoms, 36 k-points, bands at 20 k-points): 38 s on 4 vCPUs (AMD EPYC).", "r²SCAN+SOC single point with band energies (20 atoms, 24 k-points, bands at 12 k-points): 28 s on 16 vCPUs (AMD EPYC).", "Together these used 36 vCPU-minutes."]}}